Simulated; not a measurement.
{"formula": "CaBiS2F", "space_group": "P4/nmm", "property": "band gap under pressure", "method": {"name": "r²SCAN+rVV10, from cells of slightly less and more volume with the shape and atoms relaxed, at 0 K", "program": "dft", "known_error": "In our tests of r²SCAN on nine mostly stiff crystals without moments, the gap's dE/d ln V was on average 1.0 eV from the measured one and its dE/dP 7 meV per GPa, though a soft crystal's error per GPa can be many times that."}, "notes": ["Its molecules, chains or layers are only weakly bound to one another, so the modulus, and any slope per GPa, is rough.", "The remaining notes are on the crystal's structure and ground state.", "The ground state's two gaps alone don't show whether spin–orbit coupling has inverted the bands.", "Without spin–orbit coupling, the gap in r²SCAN+rVV10 of a compound of Pb, Bi or Po can be far wider than the real one, as it is in PbTe and Bi₂Te₃.", "With spin–orbit coupling a gap in r²SCAN+rVV10 is usually too narrow, unless the bands are inverted, so it needn't be nearer the real one than the gap without."], "caution": "Some of these results are doubtful; see the notes after them.", "structure": {"origin_choice": 2, "cell": {"a": 3.93, "c": 13.745}, "sites": [["Ca", "2c", 0.25, 0.25, 0.0945], ["Bi", "2c", 0.25, 0.25, 0.6371], ["S", "2c", 0.25, 0.25, 0.3905], ["S", "2c", 0.25, 0.25, 0.8187], ["F", "2a", 0.75, 0.25, 0]], "relaxed_in": "r²SCAN+rVV10", "starting_structure": "a calculated one from the Alexandria database"}, "values": {"gap_slope_with_pressure_meV_per_GPa": -33.7, "gap_slope_with_log_volume_eV": 2.05, "least_direct_gap_slope_with_log_volume_eV": 2.06, "hydrostatic_bulk_modulus_GPa": 61.0}, "ground_state": {"method": "r²SCAN+rVV10", "program": "dft", "energy_above_hull_meV_per_atom": 26, "band_gap_eV": 0.91, "band_gap_with_spin_orbit_eV": 0.37, "magnetic_order": "none"}, "notes_on_the_results": {"notes": ["With 2% less and more volume (steps of 0.02 in ln V), and the shape and atoms relaxed, the pressure changes by +1.29 and −1.15 GPa, which is a bulk modulus of 61.0 GPa. Each 1% of volume changes a by 0.23% and c by 0.54%.", "The r²SCAN+rVV10 gap changes by −43 meV when squeezed and by +39 meV when stretched, so dE/d ln V is 2.05 eV and dE/dP is −33.7 meV per GPa.", "The gap stays direct, so the least direct gap has nearly the same slope.", "Spin–orbit coupling more than halves the gap in r²SCAN+rVV10, so these values, which leave it out, may be far off."]}, "run_times": {"this_property": ["r²SCAN+rVV10 relaxation in a fixed cell, 5 runs (10 atoms, 196 k-points): from 10 s (2 steps) to 13 s (5 steps) on 16 vCPUs (AMD EPYC), summing to 58 s.", "r²SCAN+rVV10 single point with band energies, 3 runs (10 atoms, 50 k-points, bands at 28 k-points): 10 to 12 s each on 4 vCPUs (AMD EPYC), summing to 33 s.", "Together these used 18 vCPU-minutes."]}}